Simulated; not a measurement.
{"formula": "Ca10V3O12(PO4)3F2", "space_group": "P-6", "property": "Bader charges", "method": {"name": "r²SCAN, with Bader's analysis of the density", "program": "our DFT code", "known_error": "In our tests on over 100 crystals, our DFT code's and VASP's mean charges of an element differed by 0.01 e in the median, and by about 0.3 e at most, in perchlorates, where our DFT code's match a calculation with all the electrons."}, "notes": ["Sites are numbered by element in the order of the structure's list, and are given only where an element's atoms differ by 0.05 e or more.", "A Bader charge is not an oxidation state: in a salt it's usually smaller, and in an alloy it also counts how the atoms share the space.", "Our own script averages the atoms' charges, and gives any maximum of the density on a bond between two like atoms of a non-metal or metalloid to those atoms.", "The remaining notes are on the crystal's structure and ground state.", "In our tests on thirteen oxides of pentavalent V, the gap in r²SCAN was from 13% narrower than the measured one to 30% wider, and more often wider."], "values": {"mean_charges_e": {"Ca": 1.66, "V": 2.22, "P": 3.86, "O": -1.38, "F": -0.86}, "charges_of_unlike_sites_e": {"O1": -1.18, "O2": -1.21, "O3": -1.59, "O4": -1.59, "O5": -1.15, "O6": -1.59}, "mean_basin_volumes_Å3": {"Ca": 11.9, "V": 7.3, "P": 2.8, "O": 15.1, "F": 17.8}}, "structure": {"cell": {"a": 9.568, "c": 6.893}, "sites": [["Ca", "2g", 0, 0, 0.2507], ["Ca", "2h", "1/3", "2/3", 0.255], ["Ca", "3j", 0.4183, 0.0902, 0], ["Ca", "3k", 0.4203, 0.3217, 0.5], ["V", "3j", 0.0618, 0.6993, 0], ["P", "3k", 0.043, 0.3036, 0.5], ["O", "3j", 0.1826, 0.1577, 0], ["O", "3j", 0.1955, 0.4649, 0], ["O", "3k", 0.0731, 0.8657, 0.5], ["O", "3k", 0.1633, 0.4853, 0.5], ["O", "6l", -0.0023, 0.5746, 0.1947], ["O", "6l", 0.3185, 0.0682, 0.3204], ["F", "1e", "2/3", "1/3", 0], ["F", "1f", "2/3", "1/3", 0.5]], "relaxed_in": "r²SCAN", "starting_structure": "a calculated one from the Materials Project"}, "ground_state": {"method": "r²SCAN", "program": "our DFT code", "energy_above_hull_meV_per_atom": 4, "magnetic_order": "none"}, "run_times": {"this_property": ["Our DFT code, r²SCAN single point with Bader charges (42 atoms, 96 k-points): 42 s on 16 vCPUs (AMD EPYC)."]}}